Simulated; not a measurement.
{"title": "Electromigration: the electrons' wind on Cu as it jumps into a vacancy of Cu", "method": "Plane-wave PAW DFT, at 570 eV with a Fermi–Dirac smearing of 0.1 eV and no spin–orbit coupling, in a cell of 64 sites at the cold lattice. r²SCAN relaxed this named jump's ends, from shaken starts, and its path, by a nudged elastic band of five images, and searched its start and top for lower electronic states. Other routes through the crystal weren't searched here. On a spline through that band, and with no further relaxation, 9 images (half of them by symmetry) gave self-consistent Hamiltonians on 5×5×5 k-points, which the program projected on s, p and d orbitals on 2×2×2. The highest energy is that of a parabola through the top three. The wind is from our own script, and not from that program. It sets each Hamiltonian into the infinite crystal, solves for the scattered waves at the Fermi level (broadened by 0.06 eV) to all orders, fills them as a current would with one relaxation time for all, and sums their work on the atom and its yielding neighbours. Between images it interpolates the Hamiltonians by a cubic, and takes more points of that wherever the force peaks. PBEsol, RPBE and LAK take the same path, scaled to each one's own volume of the crystal, and start from the same spin state. This is a jump in the bulk, whereas atoms in a thin line mostly move along its boundaries and faces. LAK's energies aren't given.", "our tests": "From cells of 64 sites to ones of 108 or 125, r²SCAN's K changed by 1 to 11% for the own atoms of Al, Cu and Mo, by 9 µΩ·cm (over half of a value near zero) for Rh's, and by 40% for Ni in NiAl. From about 100 sites to twice as many, it changed by 7% for that jump and by 4% for one of Al in CuAl2. Twice as many images changed it by 2% or less for Mn in Cu and Nb in Al3Nb, by 3 and 12 µΩ·cm (17% and nearly all, of values near zero) for Ir in IrAl and Rh in RhSi, and by 6 to 48% for Co in Cu, Rh, Ir, W and Co2Si, whose electronic state seems to switch on the way. A band of 11 images changed it by at most 5% in five crooked jumps, and twice the broadening raised Mo's by 11%. On unrelaxed jumps in PBEsol, a rough second route through the program's own linear response gave the force at the top within about 15% in Cu and Al and 35% in Mo. The single relaxation time is untested, and matters most where electrons and holes nearly cancel.", "lab check": "This method missed its lab check. Against 14 firmly measured effective charges times resistivities, nearly all in noble or simple metals, the main method had the wrong sign in 1 (sodium, whose cold cell distorted), and erred by a factor of 1.7 on average, with a wrong sign counted as tenfold. Against 14 less certain ones it had the wrong sign in 4, and the factor was 3.3. In transition metals its sign was wrong in 3 of 4. Most measurements include the direct force, and laboratories differ severalfold. We found none for Ru, Mo, Rh, Ir, W or a compound.", "host": {"formula": "Cu", "structure": "fcc", "space group": "Fm-3m (225)", "a, b and c in r²SCAN, Å": [3.576, 3.576, 3.576]}, "jump": {"sites": "from the Cu site to another", "length, Å": 2.53, "in units of a, b and c": [0.0, 0.5, 0.5]}, "result": {"about": "K is the current's work over the whole jump, divided by the jump's length, the charge e and the current density. It's negative where the atom is pushed along the electrons' flow, towards the anode, and K over the metal's resistivity is the wind's part of this jump's effective charge Z*. The field's direct force isn't in it. An element's measured Z* combines all the jumps that carry it through the crystal, and a solute's also has the flow of vacancies around it.", "the wind's coefficient K, in µΩ·cm, for a current along the jump": {"r²SCAN": -54, "PBEsol": -52, "RPBE": -54, "LAK": -59}, "K with the Fermi level 0.05 eV lower and higher, in r²SCAN": [-54, -55], "direction": "As calculated, with the current along the jump, the wind pushes it along the electrons' flow in each method, and their range is 13% of their mean.", "the size of its mean force at 10 MA/cm², in r²SCAN, eV/µm": 0.054, "the highest energy over the start, with no current, eV": {"r²SCAN": 0.77, "PBEsol": 0.78, "RPBE": 0.67}, "rates": {"about": "The common logarithm of (kT/h) exp(−E/kT), per second, for this jump once the vacancy is there, with the highest energy as E. The prefactor is assumed, so it may be a power of ten or two off. In our tests, larger cells changed such barriers by up to 7%, or by up to about 2.5 powers of ten at 105 °C.", "105 °C": {"r²SCAN": 2.6, "PBEsol": 2.5, "RPBE": 4.0}, "400 °C": {"r²SCAN": 7.4, "PBEsol": 7.3, "RPBE": 8.1}}}, "along the path, in r²SCAN": {"the atom's progress along the jump at each image, Å": [0.03, 0.27, 0.58, 0.92, 1.26, 1.61, 1.95, 2.26, 2.5], "energy at each image, eV": [0.0, 0.1, 0.36, 0.66, 0.77, 0.66, 0.36, 0.1, 0.0], "K in each stretch between images, µΩ·cm": [-17, -39, -68, -87, -87, -67, -39, -17], "its nearest atoms in r²SCAN, Å": {"at the start": ["4 Cu at 2.50", "2 Cu at 2.52", "4 Cu at 2.54", "1 Cu at 2.55"], "at the top": ["4 Cu at 2.34", "4 Cu at 2.72"]}, "the whole defect's resistivity, µΩ·cm per at.%": {"by our script, with Ziman's formula, along the jump": {"at the start": 1.58, "at the middle image": 2.93}, "at the start, as a mean over directions": {"by that formula": 1.59, "by the program's own solver, in r²SCAN": 1.59}}}, "series": ["The electrons' wind on the host atoms in conductors for wiring", "The electrons' wind on atoms that jump 2.53 Å into a vacancy of Cu"], "structures, in r²SCAN": {"crystal": {"primitive vectors, Å": [[0.0, 1.7879, 1.7879], [1.7879, 0.0, 1.7879], [1.7879, 1.7879, 0.0]], "atoms, Å": ["Cu 0 0 0"], "supercell, in primitive vectors": [[4, 0, 0], [0, 4, 0], [0, 0, 4]]}, "the jump's two sites, Å": [[0.0, 0.0, 0.0], [0.0, 1.7879, 1.7879]], "the atom and its nearest at the start, from its first site": ["Cu 0 0.019 0.018", "Cu 1.77 1.788 0.02", "Cu 1.77 0.02 1.788", "Cu -1.77 1.788 0.02", "Cu -1.771 0.02 1.788", "Cu 0 1.788 -1.777", "Cu -0.001 -1.776 1.788", "Cu -1.785 0.003 -1.783", "Cu 1.785 0.004 -1.783", "Cu 1.785 -1.784 0.003", "Cu -1.786 -1.784 0.003", "Cu 0 -1.788 -1.788", "Cu 0 3.556 0.021", "Cu -0.001 0.021 3.557", "Cu -3.573 0.004 0.003", "Cu 3.573 0.004 0.005", "Cu 0 0.001 -3.575", "Cu 0 -3.575 0.001"], "the atom and its nearest at the top, from its first site": ["Cu 0 0.894 0.894", "Cu 1.946 1.816 -0.026", "Cu 1.945 -0.027 1.815", "Cu -1.946 -0.028 1.814", "Cu -1.945 1.815 -0.027", "Cu 0.001 3.476 0.044", "Cu -0.001 -1.688 1.744", "Cu -0.001 1.744 -1.689", "Cu 0.001 0.044 3.476", "Cu -1.773 1.779 3.531", "Cu 1.773 0.009 -1.743", "Cu -1.775 0.008 -1.744", "Cu 1.775 1.78 3.532", "Cu -1.773 3.532 1.779", "Cu 1.773 -1.745 0.008", "Cu -1.775 -1.745 0.008", "Cu 1.775 3.532 1.78", "Cu 0 3.544 3.544", "Cu 0 -1.756 -1.756"]}, "run_times": ["r²SCAN relaxation of the perfect crystal (1 atoms): 4 s on 8 vCPUs (AMD EPYC).", "r²SCAN relaxations and nudged elastic band in the DFT code (63 atoms): 1,185 s on 16 vCPUs (AMD EPYC).", "r²SCAN single points along a jump, with their models in local orbitals, in the DFT code (63 atoms): 1,388 s on 16 vCPUs (Intel Xeon).", "PBEsol stresses of the perfect crystal, for its volume, in the DFT code (1 atoms): 5 s on 8 vCPUs (AMD EPYC).", "PBEsol single points along a jump, with their models in local orbitals, in the DFT code (63 atoms): 641 s on 16 vCPUs (Intel Xeon).", "RPBE stresses of the perfect crystal, for its volume, in the DFT code (1 atoms): 6 s on 8 vCPUs (AMD EPYC).", "RPBE single points along a jump, with their models in local orbitals, in the DFT code (63 atoms): 774 s on 16 vCPUs (AMD EPYC).", "LAK stresses of the perfect crystal, for its volume, in the DFT code (1 atoms): 6 s on 8 vCPUs (AMD EPYC).", "LAK single points along a jump, with their models in local orbitals, in the DFT code (63 atoms): 1,485 s on 16 vCPUs (Intel Xeon).", "r²SCAN residual resistivity in the DFT code (63 atoms): 77 s on 16 vCPUs (AMD EPYC)."]}